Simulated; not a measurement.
{"formula": "AuSn", "space_group": "Fm-3m", "property": "Bader charges", "method": {"name": "r²SCAN, with Bader's analysis of the density", "program": "our DFT code", "known_error": "In our tests on over 100 crystals, our DFT code's and VASP's mean charges of an element differed by 0.01 e in the median, and by about 0.3 e at most, in perchlorates, where our DFT code's match a calculation with all the electrons."}, "notes": ["A Bader charge is not an oxidation state: in a salt it's usually smaller, and in an alloy it also counts how the atoms share the space.", "Our own script averages the atoms' charges, and gives any maximum of the density on a bond between two like atoms of a non-metal or metalloid to those atoms.", "Electrons between the atoms, as in an electride, count as an atom's unless the density has a maximum there.", "The values leave out spin–orbit coupling."], "values": {"mean_charges_e": {"Au": -0.77, "Sn": 0.77}, "mean_basin_volumes_Å3": {"Au": 25.6, "Sn": 20.5}}, "structure": {"cell": {"a": 5.693}, "sites": [["Au", "4a", 0, 0, 0], ["Sn", "4b", 0.5, 0.5, 0.5]], "relaxed_in": "r²SCAN", "starting_structure": "a calculated one from the Alexandria database"}, "ground_state": {"method": "r²SCAN", "program": "our DFT code", "energy_above_hull_meV_per_atom": 43, "magnetic_order": "none"}, "notes_on_the_results": {"notes": ["The remaining notes are on the crystal's structure and ground state.", "The crystal's relaxation began in space group P2_12_12_1 with 16 atoms in the primitive cell, and ended within 0.03 Å of the higher symmetry of space group Fm-3m.", "The crystal lies 43 meV per atom above another structure of this formula, a measured one (COD 1510301) in space group P6_3/mmc."]}, "run_times": {"this_property": ["Our DFT code, r²SCAN single point with Bader charges (2 atoms, 17×17×17 k-mesh): 6 s on 4 vCPUs (AMD EPYC)."]}}